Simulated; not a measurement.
{"formula": "SrBOF3", "space_group": "P2_1/c", "property": "electronic permittivity and Born charges", "method": {"name": "HSE06 perturbation theory, with the ions held, on the structure from r²SCAN", "program": "dft", "known_error": "In our tests of HSE06 on 19 crystals without moments, the electronic permittivity was typically 2% from the measured one, and at worst 35% too low."}, "notes": ["The indices and the reflectance, at normal incidence, hold well below the gap and above the vibrations, and the polarisability is by Clausius and Mossotti's relation. A single permittivity is a mean over directions, and the single index and the reflectance follow from the mean electronic permittivity. The principal indices are listed lowest first, and the birefringence is their spread.", "Tensors have x along a and y in the plane of a and b, and a Born tensor is that of the atom at its site's listed position, with a row for each direction of the field. An element's sites are numbered in the structure's order.", "The structure's stability wasn't tested in HSE06.", "The remaining notes are on the crystal's structure and ground state.", "The gap of a halide in r²SCAN is typically 25 to 35% too narrow, by our tests."], "values": {"electronic_permittivity": 2.26, "refractive_index": 1.5, "principal_refractive_indices": [1.495, 1.502, 1.516], "birefringence": 0.02, "reflectance_below_the_gap": 0.041, "electronic_polarisability_Å3_per_formula_unit": 4.9, "electronic_permittivity_tensor": [[2.26, 0, 0], [0, 2.24, 0], [0, 0, 2.3]], "born_charges_e": [{"site": "Sr", "mean": 2.5, "tensor": [[2.57, -0.03, -0.04], [-0.1, 2.42, -0.03], [-0.04, -0.03, 2.52]]}, {"site": "B", "mean": 2.37, "tensor": [[2.15, 0, 0.01], [-0.11, 2.35, 0.02], [0.03, 0.22, 2.62]]}, {"site": "O", "mean": -1.57, "tensor": [[-1.13, -0.17, -0.03], [-0.17, -1.52, 0.41], [-0.05, 0.41, -2.07]]}, {"site": "F1", "mean": -1.04, "tensor": [[-0.89, -0.36, 0.14], [-0.32, -1.28, 0.21], [0.13, 0.18, -0.94]]}, {"site": "F2", "mean": -1.23, "tensor": [[-1.3, -0.01, 0.01], [-0.03, -1.16, 0], [0.01, 0, -1.21]]}, {"site": "F3", "mean": -1.04, "tensor": [[-1.41, -0.29, -0.09], [-0.28, -0.81, -0.01], [-0.08, 0.04, -0.91]]}]}, "structure": {"cell": {"a": 4.451, "b": 14.606, "c": 4.268, "beta": 91.28}, "sites": [["Sr", "4e", 0.229, 0.0875, 0.2586], ["B", "4e", 0.267, 0.7069, 0.6694], ["O", "4e", 0.196, 0.7138, 0.3445], ["F", "4e", 0.1248, 0.6244, 0.7772], ["F", "4e", 0.2715, 0.5068, 0.2571], ["F", "4e", 0.4133, 0.1859, 0.7814]], "relaxed_in": "r²SCAN", "starting_structure": "a guess, made by putting other elements into another crystal's structure, and relaxing or resizing it with learned potentials"}, "ground_state": {"method": "r²SCAN", "program": "dft", "energy_above_hull_meV_per_atom": 4, "magnetic_order": "none"}, "run_times": {"this_property": ["HSE06 single point (24 atoms, 12 k-points): 12 s on 16 vCPUs (AMD EPYC).", "HSE06 DFPT permittivity and Born charges with their ground state (24 atoms, 12 k-points, further k-points of its own for the field's response): 56 s on 16 vCPUs (AMD EPYC).", "Together these used 18 vCPU-minutes."]}}